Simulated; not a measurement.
{"formula": "Mg2SeS", "space_group": "R-3m", "property": "point defect", "of": {"defect": "interstitial H"}, "method": {"name": "r²SCAN supercell at one k-point, searched from several starting structures in PBEsol, corrected for its size, and set against HSE06's band edges", "program": "VASP 6.6.1, with our DFT code for the band edges and the permittivity, and pydefect 0.10.1 for the correction", "known_error": "Hydrogen's levels were 0.07 eV from measured ones on average in eight semiconductors; formation energies were 0.5 eV off for Schottky and Frenkel pairs, nearly all in halides, and a like calculation of neutral oxygen vacancies was 0.8 eV off."}, "notes": ["Charges from +1 to −1 were calculated, in a supercell of 48 atoms whose images lie 10.0 Å apart. There, at one mean-value k-point, away from Γ, VASP relaxed eleven defect structures with PBEsol, and then, with r²SCAN, the best at each charge that the defect held. A relaxation stops, often at its first step in the second functional, once it is predicted to gain under 4 meV more in the first or 8 meV in the second, and that gain is counted. One that runs out of steps may have up to 50 meV left. The size correction (after Kumagai and Oba) uses a static permittivity of 15.9 to 16.1 by axis.", "Aligned by the mean electrostatic potential, HSE06's valence-band top lies 0.35 eV below r²SCAN's, and its conduction-band bottom 0.08 eV below r²SCAN's, whose gap is 2.62 eV with the supercell's settings. Unless it is said below, a deep level stays put while those edges move, so its depth changes by that edge's shift.", "H₂ is taken as no richer than at 1000 K and 1 bar, and all else is at 0 K. Steam and hydrogen's other gaseous compounds are counted only as solids at 0 K, so in a crystal that hydrogen reduces easily the true formation energy is higher.", "Only its likeliest places were calculated, so a lower one may have been missed. Only the nearest neighbours are listed, so longer bonds may be left out. HSE06 often makes so wide a gap too narrow, by a few tenths of an eV or, in the widest, by over 2 eV, so levels may lie further from one edge or both than is given, and one just inside the true gap may be missed. The edges' error also passes into the formation energies of charged states, and of those with a shallow or localised carrier.", "The remaining notes are on the crystal's structure and ground state.", "The gap in r²SCAN is typically 20 to 30% too narrow, by our tests."], "caution": "Some of these results are doubtful; see the notes after them.", "structure": {"cell": {"a": 3.775, "c": 18.497}, "sites": [["Mg", "6c", 0, 0, 0.2469], ["Se", "3a", 0, 0, 0], ["S", "3b", 0, 0, 0.5]], "relaxed_in": "r²SCAN", "starting_structure": "a calculated one from the Alexandria database"}, "values": {"host_band_gap_eV": 2.89, "stable_charges": [1, -1], "further_charges_may_be_stable": true, "transition_levels": [{"charges": "+1/-1", "above_valence_band_eV": 2.15, "below_conduction_band_eV": 0.75}], "formation_energy_with_fermi_level_at_valence_band_top_eV": {"+1": 0.62, "-1": 4.91}, "formation_energy_with_fermi_level_in_mid_gap_eV": 2.06, "growth_for_these_energies": {"favours_the_defect": "most", "chemical_potentials_from_elements_at_0_K_eV": {"H": -0.71}, "in_equilibrium_with": ["H₂ gas at 1000 K and 1 bar"]}}, "ground_state": {"method": "r²SCAN", "program": "our DFT code", "energy_above_hull_meV_per_atom": 19, "magnetic_order": "none"}, "notes_on_the_results": {"notes": ["The level (+1/−1) takes more than one electron at once, but there the charge 0 lies 0.07 eV higher with its electron self-trapped (and its self-interaction taken out), so near that a negative U isn't shown.", "At a charge of +1, it has 1 Se at 1.60 Å. At a charge of −1, it has 3 Mg at 1.83 to 2.06 Å.", "The following capture's numbers are only for information, and aren't settled, since one of its two states is never stable. At a charge of 0 the defect can capture a hole from the valence-band top, which frees 2.22 eV. The atoms then move, by 3.5 amu^½ Å in mass-weighted distance, and give 1.47 eV to phonons, so the emission peaks at 0.75 eV. Of that relaxation, 0.22 eV is the correction for the cell's size, mostly for the ions' polarisation beyond it. The motion and its forces are only those within the cell. By the forces that set off that motion, the phonons' mean energy is 90 meV, and so the Huang–Rhys factor is 16. That makes the band 0.86 eV wide at half its height in the cold, and 0.88 eV at 300 K. The two states' parabolas cross 0.10 eV up, which is the classical barrier to capture without light. Any error in HSE06's gap passes into these energies. This capture is at the level (+1/0), 2.22 eV above the valence-band top and 0.67 eV below the conduction-band bottom. That isn't among the levels above, since the state at a charge of 0 misses being stable by 0.07 eV where it comes nearest. In that state the electron traps itself. 26% of its orbital is on one Se, with 32% in all on two more Se and 22% on one H nearby. The first Se's bond to H, of 1.60 Å, lengthens by 0.48 Å, and its 6 bonds to Mg, of 2.77 to 2.92 Å, change by between −0.23 and +0.22 Å. The Se moves 0.29 Å relative to those neighbours.", "With the Fermi level at the valence-band top, the formation energy is 2.84 eV at a charge of 0. By these runs that charge is never stable."]}, "run_times": {"this_property": ["Our DFT code, r²SCAN single point (4 atoms, 108 k-points): 4 s on 4 vCPUs (Intel Xeon).", "Our DFT code, HSE06 single point (4 atoms, 108 k-points): 10 s on 16 vCPUs (Intel Xeon).", "Our DFT code, r²SCAN single point with band energies (4 atoms, 256 k-points, bands at 4 k-points): 6 s on 4 vCPUs (Intel Xeon).", "Our DFT code, r²SCAN DFPT Γ-point phonons, permittivity and Born charges with their ground state (4 atoms, 108 k-points, further k-points of its own for the field's response): 18 s on 4 vCPUs (AMD EPYC).", "pydefect, finite-size charge corrections, 14 runs: 2 to 4 s each on 4 vCPUs (AMD EPYC), summing to 37 s.", "Its runs, timed or not, include those on the perfect crystal, and any on an element, but not those behind its hull of competing phases."]}}